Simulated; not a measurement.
{"title": "Selective deposition: H₂ [hydrogen] on what Ru(acac)₂(CO)₂ [bis(acetylacetonato)dicarbonylruthenium] leaves on methylated amorphous SiO₂ (a model of SiOCH), with 2.8 Si–CH₃ and 1.4 OH per nm²", "notation": "A star marks what is bound to the surface. acac is acetylacetonato and CO is carbonyl. Where an atom is called the face's, it may be the fragment's.", "series": [{"series": "Selective deposition: H₂ [hydrogen] on what Ru(acac)₂(CO)₂ [bis(acetylacetonato)dicarbonylruthenium] leaves on each surface", "what_changes": "the surface"}, {"series": "Selective deposition: H₂ [hydrogen] on what each precursor leaves on methylated amorphous SiO₂ (a model of SiOCH), with 2.8 Si–CH₃ and 1.4 OH per nm²", "what_changes": "the precursor"}, {"series": "Selective deposition: each co-reactant on what Ru(acac)₂(CO)₂ [bis(acetylacetonato)dicarbonylruthenium] leaves on methylated amorphous SiO₂ (a model of SiOCH), with 2.8 Si–CH₃ and 1.4 OH per nm²", "what_changes": "the co-reactant"}], "method": {"slab": "The slab was cut from a glass that the learned potential PET-MAD-S 1.6 quenched from the melt, and that r²SCAN+rVV10 relaxed to zero stress. Its lower part is held, and the cut bonds there are capped with H or OH. That potential chose which silanols to condense, and CH₃ then took the place of four of the six OH that were left. One OH lies in the open, and the other is sheltered, on a Si that also bears a CH₃. r²SCAN+rVV10 relaxed that, and found none of a learned potential's annealed forms lower. It carries the product of the fastest first reaction that was found, O–H* + Ru(acac)₂(CO)₂ → O–Ru(acac)(CO)₂* + Hacac. For this record DFT relaxed all but the 34 held atoms of the slab's 127 (RuSi₂₉C₁₁H₂₆O₆₀), in a periodic cell of 12.05 by 12.04 Å at 91° (1.45 nm²) that is 30 Å high.", "dft": "Plane-wave PAW DFT, with a cutoff of 540 eV (around which the plane waves fade out), the Γ point alone, Gaussian smearing of 0.01 eV and a dipole correction. Each gas is one molecule in a box, at the same cutoff. Structures were converged on r²SCAN+rVV10's own forces, to 0.03 eV/Å unless a doubt says otherwise, by our optimiser, in which a learned potential only chooses the next point. Each energy is then a single point with a search for lower electronic states, magnetic ones included. The values in HSE06-D3(BJ), optB88-vdW, rev-vdW-DF2 and ωB97M-V are such single points on r²SCAN+rVV10's structures, and not those methods' own minima or saddles.", "search_for_poses": "The bound state is the lowest unreacted one that the searches for reactions met, so only places near the reacting sites were tried.", "search_for_reactions": "The sorts of reaction were chosen by rule, from the molecule's groups and the face's sites. Each was searched with the potential PET-MAD (PET-MAD-S 1.6, learned from r²SCAN without spin), with D3(BJ) added, from many docked starts at a few sites of each kind, by climbing from half-made bonds and by driving them. A second search with a learned potential proposed further paths. DFT followed the likeliest paths of the likeliest sorts, going by their tops and by how firmly their products are held. A product is its own path's, and a lower one may lie at another site. A saddle has a negative curvature in DFT, and was followed down on both sides. No barrier was searched for between the gas, the bound state and a path's own start. A lower path, or another reaction altogether, may exist.", "warnings": "The optimiser's points go through the program's interface for dynamics, which can warn of a trajectory's energy whenever the search jumps to an unrelated structure. A real change of electronic state at a given structure shows against its single point, and is then listed as a doubt.", "states": "All of these are r²SCAN+rVV10's, unless a key names another method. An atom's number is its place in the cell, and a bonded neighbour is any atom within about 1.3 times the sum of the covalent radii, which at a saddle can be a mere contact. Energies count from the surface before the step, with any arriving gas far away. An imaginary wavenumber is from DFT's curvature along a direction that the optimiser's model gave, so its size is a lower limit. A slab's gap and edges are those of the whole thin slab at its k-points, surface states and underside included, so they aren't the material's own. Where a molecule has no bound empty level, its LUMO is a state of its box. The dipole is the whole cell's, and is positive where its positive end is on top. Lists of vibrations hold the other atoms still, and so can give a smaller imaginary one. Positions are those of the molecule and the atoms that hold it, with the vacuum along +z."}, "known_errors": ["This method's transition states missed our check against measurements: r²SCAN+rVV10 put 18 of 19, mostly of small molecules on silicon and metals, lower against the gas than experiments do, and was off by 0.38 eV on average (76% of their mean size, or 3.7 decades in a rate at 250 °C), and rev-vdW-DF2 by 0.30 eV (59%). A second check judged r²SCAN+rVV10's mean errors by pass marks that we fixed beforehand. Its measurements are mostly of small molecules, and its desorptions mostly of weakly bound ones, near 200 K. The 55 free-energy barriers to desorption from metals were 22% off, mostly too high, which passes, but is no better than guessing one value for all (rev-vdW-DF2 was 30% off, mostly too low, and misses). Without Au and Ag r²SCAN+rVV10's error is 32%, which would miss. The 31 on bare oxides and graphite were 18% off, which passes (rev-vdW-DF2 was 29% off, and misses). The 20 prefactors of desorption were 1.5 decades off, mostly too high, which only just passes, but is no better than guessing one value for all. The 16 free-energy barriers to a first reaction on metals were 26% off, mostly too low, which misses (rev-vdW-DF2 was 26% off, mostly too low, and misses). The 14 free-energy barriers to a layer's decomposition on metals were 51% off, mostly too high, which misses, and is no better than guessing one value for all (rev-vdW-DF2 was 50% off, and misses). The worst was four times too high, in a perfect layer that left its fragments no free site, and 3 more layers gave no value. The 10 chances that a precursor reacts at a collision were 4.2 decades off, too high in 8, which misses, and is no better than guessing one value for all (rev-vdW-DF2 was 4.0 decades off, too high in 8, and misses). About half of those references are our estimates from the dose that saturates a face, whereas the calculation is for its best site. The 12 chances that H₂ or CH₄ reacts at a collision with a metal were 1.6 decades off, too high in 12, which passes (rev-vdW-DF2 was 1.0 decades off, too high in 10, and passes). The 43 full layers' densities were 27% off, which misses. On metals the outcome was right for 42 of 43 molecules that react on heating, and 18 of 27 that leave whole, which misses. Another 5 of its slowest cases hadn't ended. No rate was checked for a precursor of Mo, Ru or Hf, on a native oxide, or for any precursor on a layer.", "In r²SCAN+rVV10, 39 bound states moved by 0.02 eV on average (1% of the binding), and by 0.2 eV at most. The tops of 34 fastest reactions moved by 0.11 eV (11% of the barrier): four were lower by 0.1 to 0.5 eV, and three were higher, the worst by 0.8 and 1.2 eV. Once a slower reaction's top fell by 0.5 eV, which made it the fastest. Both searches share their potentials and their rules for sites, so they can miss the same path.", "Outside the rates, energies are electronic ones, extrapolated to no smearing, with no zero-point, thermal or entropy terms and no spin–orbit coupling. They hold for this slab and coverage, and the slab's size wasn't varied for this case.", "The face is one ideal slab, without steps, defects or impurities other than any that its description names, and it carries one such molecule in each cell.", "These are calculated steps on ideal slabs, and no forecast of whether or where a film grows, even where the methods agree. A rule that we built on such steps called 22 of 50 published cases of selective deposition rightly (44%), where always saying “no selectivity” gets 25.", "The SiOCH slab may not be in its lowest form. "], "doubts": ["This is one patch of 1.5 nm² of one glass, whose sites differ from each other and from other patches'. It has strained small rings, and hollows about 5 Å deep. Its methyls are all on top, where a real low-k film also has them inside, and often pores."], "binding": {"value": {"quantity": "adsorption energy, which is negative where it binds. With its sign turned it's the barrier to desorption, if none lies in the way of adsorption", "eV": {"r²SCAN+rVV10": -0.54, "HSE06-D3(BJ)": -0.39, "optB88-vdW": -0.37, "rev-vdW-DF2": -0.41, "ωB97M-V": -0.53}, "agreement": "The slab's 5 methods with dispersion agree on the sign, and span 0.17 eV, or 31% of r²SCAN+rVV10's value."}, "held_by": "2 bonds between its H and the face's Ru", "shortest_distances_Å": {"its H to the face's Ru": 1.75}, "its_most_stretched_bond": "H–H, by 13%", "states": {"the surface alone": {"bonded_neighbours_Å": {"Ru109": "C124 1.78, C126 1.87, O106 2.01, O112 2.02, O116 2.04"}, "bader_charges_e": {"Ru109": 1.37}, "gap_eV": {"r²SCAN+rVV10": 2.51, "HSE06-D3(BJ)": 3.62}, "band_edges_from_the_vacuum_eV": {"r²SCAN+rVV10": {"highest_filled": -5.86, "lowest_empty": -3.35}, "HSE06-D3(BJ)": {"highest_filled": -6.46, "lowest_empty": -2.84}}, "dipole_e_Å": -0.02}, "the free molecule": {"bonded_neighbours_Å": {"H128": "H129 0.74", "H129": "H128 0.74"}, "bader_charges_e": {"H128": 0.0, "H129": 0.0}, "homo_lumo_gap_eV": {"r²SCAN+rVV10": 10.91, "HSE06-D3(BJ)": 11.49}}, "the bound molecule": {"bonded_neighbours_Å": {"Ru109": "H129 1.75, H128 1.75, C124 1.87, C126 1.88, O106 1.99, O112 2.06, O116 2.07", "H128": "H129 0.84, Ru109 1.75", "H129": "H128 0.84, Ru109 1.75"}, "bader_charges_e": {"Ru109": 1.37, "H128": 0.01, "H129": 0.03, "sum over the atoms from the gas": 0.04}, "gap_eV": {"r²SCAN+rVV10": 3.51, "HSE06-D3(BJ)": 4.43}, "dipole_e_Å": 0.37}}, "vibrations": {"method": "r²SCAN+rVV10, harmonic, with imaginary wavenumbers written as negative", "moving_atoms": "H2", "zero_point_energy_less_the_reactants_eV": 0.18, "wavenumbers_per_cm": [3067, 1743, 1046, 616, 569, 299]}, "positions_Å": "O106 11.27 0.76 15.81; Ru109 11.29 1.21 17.74; O112 13.05 2.15 17.20; O116 12.33 -0.56 17.96; C124 10.35 2.83 17.72; C126 9.67 0.33 18.07; H128 11.84 1.78 19.31; H129 11.35 1.12 19.49"}, "reactions": [{"sort": "transfer of its hydrogen to the fragment's acac", "equation": "Ru(acac)(CO)₂* + H₂ → RuH(CO)₂* + Hacac", "reacting_bonds": {"where_the_path's_search_began": "at the grafted Ru, with the molecule's hydrogen going straight to the acac", "bonds_to_form": ["H129–O116", "Ru109–H128"], "bonds_to_break": ["H128–H129"], "bonds_free_to_break_or_stay": ["Ru109–O112", "Ru109–O116"]}, "outcome": "One saddle was found on the path. The product has a lower form, which a learned potential found and DFT relaxed, and the way to it wasn't calculated.", "values": [{"quantity": "barrier, from the bound molecule to the highest saddle", "eV": {"r²SCAN+rVV10": 0.86, "HSE06-D3(BJ)": 0.83, "optB88-vdW": 0.86, "rev-vdW-DF2": 0.8, "ωB97M-V": 0.96}, "agreement": "The slab's 5 methods with dispersion span 0.16 eV, or 19% of r²SCAN+rVV10's value."}, {"quantity": "energy of the highest saddle, from the reactants apart", "eV": {"r²SCAN+rVV10": 0.31, "HSE06-D3(BJ)": 0.44, "optB88-vdW": 0.49, "rev-vdW-DF2": 0.39, "ωB97M-V": 0.43}, "agreement": "The slab's 5 methods with dispersion agree on the sign, and span 0.18 eV, or 58% of r²SCAN+rVV10's value."}, {"quantity": "reaction energy with all the products on the surface, from the reactants apart", "eV": {"r²SCAN+rVV10": -0.79, "HSE06-D3(BJ)": -0.85, "optB88-vdW": -0.61, "rev-vdW-DF2": -0.72, "ωB97M-V": -0.78}, "agreement": "The slab's 5 methods with dispersion agree on the sign, and span 0.24 eV, or 30% of r²SCAN+rVV10's value."}, {"quantity": "reaction energy with the by-product in the gas, from the reactants apart", "eV": {"r²SCAN+rVV10": 0.73, "HSE06-D3(BJ)": 0.63, "optB88-vdW": 0.97, "rev-vdW-DF2": 0.64, "ωB97M-V": 0.79}, "agreement": "The slab's 5 methods with dispersion agree on the sign, and span 0.34 eV, or 47% of r²SCAN+rVV10's value."}, {"quantity": "the same, with the product in its settled form", "eV": {"r²SCAN+rVV10": 0.61, "HSE06-D3(BJ)": 0.47, "optB88-vdW": 0.81, "rev-vdW-DF2": 0.53, "ωB97M-V": 0.66}, "agreement": "The slab's 5 methods with dispersion agree on the sign, and span 0.34 eV, or 56% of r²SCAN+rVV10's value."}, {"quantity": "desorption energy of the by-product, which includes the surface's relaxation afterwards, with no barrier searched for", "eV": {"r²SCAN+rVV10": 1.52, "HSE06-D3(BJ)": 1.48, "optB88-vdW": 1.59, "rev-vdW-DF2": 1.36, "ωB97M-V": 1.57}, "agreement": "The slab's 5 methods with dispersion agree on the sign, and span 0.23 eV, or 15% of r²SCAN+rVV10's value."}], "states": [{"state": "the path's start", "is": "a minimum", "energy_eV": -0.54, "lengths_Å": {"H129–O116": 2.47, "Ru109–H128": 1.75, "H128–H129": 0.84, "Ru109–O112": 2.06, "Ru109–O116": 2.07}, "bonded_neighbours_Å": {"Ru109": "H129 1.75, H128 1.75, C124 1.87, C126 1.88, O106 1.99, O112 2.06, O116 2.07", "O112": "C111 1.28, Ru109 2.06", "O116": "C114 1.28, Ru109 2.07", "H128": "H129 0.84, Ru109 1.75", "H129": "H128 0.84, Ru109 1.75"}, "bader_charges_e": {"Ru109": 1.37, "O112": -1.18, "O116": -1.18, "H128": 0.01, "H129": 0.03, "sum over the atoms from the gas": 0.04}, "gap_eV": {"r²SCAN+rVV10": 3.51, "HSE06-D3(BJ)": 4.43}, "dipole_e_Å": 0.37, "other_bonds_since_the_reactants": "Ru109–H129 formed"}, {"state": "the saddle", "is": "a saddle", "energy_eV": 0.31, "lengths_Å": {"H129–O116": 1.27, "Ru109–H128": 1.69, "H128–H129": 1.1, "Ru109–O112": 2.09, "Ru109–O116": 2.24}, "angles_deg": {"H128–H129–O116": 159, "Ru109–O116–H129": 53, "H129–H128–Ru109": 76, "O112–Ru109–H128": 90, "O116–Ru109–H128": 71}, "imaginary_wavenumber_per_cm": 1192, "bonded_neighbours_Å": {"Ru109": "H128 1.69, H129 1.78, C124 1.83, C126 1.85, O106 2.02, O112 2.09, O116 2.24", "O112": "C111 1.26, Ru109 2.09", "O116": "C114 1.33, Ru109 2.24", "H128": "Ru109 1.69", "H129": "Ru109 1.78"}, "bader_charges_e": {"Ru109": 1.25, "O112": -1.18, "O116": -1.16, "H128": -0.22, "H129": 0.4}, "gap_eV": {"r²SCAN+rVV10": 3.18, "HSE06-D3(BJ)": 4.29}, "dipole_e_Å": 0.18}, {"state": "the path's end", "is": "a minimum", "energy_eV": -0.79, "lengths_Å": {"H129–O116": 1.0, "Ru109–H128": 1.55, "H128–H129": 2.99, "Ru109–O112": 2.14, "Ru109–O116": 4.22}, "bonded_neighbours_Å": {"Ru109": "H128 1.55, C126 1.82, C124 1.85, O106 2.00, O112 2.14", "O112": "C111 1.28, Ru109 2.14", "O116": "H129 1.00, C114 1.31", "H128": "Ru109 1.55", "H129": "O116 1.00"}, "bader_charges_e": {"Ru109": 1.04, "O112": -1.22, "O116": -1.18, "H128": -0.04, "H129": 0.65}, "gap_eV": {"r²SCAN+rVV10": 3.13, "HSE06-D3(BJ)": 4.16}, "dipole_e_Å": -0.12}, {"state": "the surface after the step", "is": "a minimum", "lengths_Å": {"Ru109–H128": 1.55}, "bonded_neighbours_Å": {"Ru109": "H128 1.55, C126 1.81, C124 1.83, O106 1.92", "H128": "Ru109 1.55"}, "bader_charges_e": {"Ru109": 0.93, "H128": -0.02}, "gap_eV": {"r²SCAN+rVV10": 3.69, "HSE06-D3(BJ)": 4.84}, "band_edges_from_the_vacuum_eV": {"r²SCAN+rVV10": {"highest_filled": -6.96, "lowest_empty": -3.28}, "HSE06-D3(BJ)": {"highest_filled": -7.62, "lowest_empty": -2.78}}, "dipole_e_Å": -0.13}, {"state": "the leaving gas", "is": "a molecule of C₅H₈O₂", "lengths_Å": {"H129–O116": 1.03}, "bonded_neighbours_Å": {"O112": "C111 1.25", "O116": "H129 1.03, C114 1.31", "H129": "O116 1.03"}, "bader_charges_e": {"O112": -1.2, "O116": -1.2, "H129": 0.64}, "homo_lumo_gap_eV": {"r²SCAN+rVV10": 4.08, "HSE06-D3(BJ)": 4.95}}, {"state": "the settled product", "bonded_neighbours_Å": {"Ru109": "H128 1.54, C124 1.81, C126 1.84, O106 1.92", "H128": "Ru109 1.54"}, "bader_charges_e": {"Ru109": 0.93, "H128": -0.02}, "gap_eV": {"r²SCAN+rVV10": 3.6, "HSE06-D3(BJ)": 4.75}, "dipole_e_Å": -0.06}], "vibrations_at_its_top": {"method": "r²SCAN+rVV10, harmonic, with imaginary wavenumbers written as negative", "moving_atoms": "C5H9O2", "zero_point_energy_less_the_reactants_eV": 0.11, "wavenumbers_per_cm": [3197, 3153, 3145, 3090, 3086, 3025, 3016, 1942, 1671, 1629, 1553, 1483, 1472, 1455, 1450, 1414, 1388, 1374, 1268, 1211, 1075, 1050, 1036, 1032, 1022, 964, 941, 900, 855, 719, 675, 652, 565, 551, 426, 420, 262, 231, 215, 206, 172, 161, 151, 103, 88, 60, 45, -1185]}, "positions_Å": {"the saddle": "O106 11.27 0.76 15.80; Ru109 11.33 1.21 17.77; C110 15.16 2.30 16.02; C111 14.18 1.50 16.82; O112 13.13 2.10 17.16; C113 14.50 0.14 17.09; C114 13.74 -0.79 17.76; C115 14.23 -2.18 17.97; O116 12.53 -0.60 18.26; H117 15.24 3.31 16.43; H118 14.76 2.39 15.00; H119 16.14 1.83 15.96; H120 15.46 -0.20 16.73; H121 14.29 -2.38 19.04; H122 13.50 -2.88 17.55; H123 15.20 -2.35 17.51; C124 10.47 2.82 17.97; C126 9.74 0.38 18.21; H128 11.84 1.33 19.37; H129 12.30 0.39 19.01", "the surface after the step": "O106 11.26 0.82 15.80; Ru109 12.22 -0.26 17.07; C124 13.88 -0.86 17.57; C126 11.73 -0.96 18.67; H128 12.00 -1.69 16.53"}}], "rates": {"about": "Rates are by transition-state theory, from each named method's energies on r²SCAN+rVV10's structures, with a value for each temperature. The spread is the range of the methods' logarithms. rev-vdW-DF2 and optB88-vdW are close kin, so their agreement shows little. Gases are ideal, with their translation, rigid rotation, symmetry number and spin. Calculated vibrations are r²SCAN+rVV10's harmonic ones, of the whole molecule and of the surface's light atoms that it engages. A small imaginary one counts as real, and any under 50 cm⁻¹ is raised to that. Every site is taken to cover 0.2 nm², to match the calculated one, to ignore its neighbours and to trap each molecule that strikes it while it's empty. Desorption follows from that by detailed balance. “At once” marks a constant over kT/h, about 10¹³ s⁻¹, where this theory fails and no spread is given. A reaction's rate is how fast an unreacted site is converted for good, if that were its only reaction. A product can fall back until its by-product leaves, or until a further step uses it up, which is assumed to take a second. Only the time that a site spends unreacted is counted, so a rate can exceed that step's. The rate includes the wait for a molecule, so it can't exceed the collisions, and methods that all reach that limit may still differ on the barrier. Tunnelling, other conformers and a weakly bound molecule's free gliding are left out, so the spread isn't the whole error. These are single steps on an ideal face, and not rates of growth.", "celsius": [150, 250, 350, 450], "gas_pressure_Pa": 10, "log10_collisions_with_a_site_per_second": [5.3, 5.2, 5.2, 5.1], "the_whole_molecule": {"vibrations": "calculated", "entropy_of_adsorption_J_per_mol_K_at_250_C_and_1_bar": -124, "desorption": {"log10_prefactor_per_second_at_250_C": 15.5, "arrhenius_activation_energy_eV_at_250_C": {"r²SCAN+rVV10": 0.42, "rev-vdW-DF2": 0.29, "HSE06-D3(BJ)": 0.27, "ωB97M-V": 0.41}, "log10_rate_constant_per_second": {"r²SCAN+rVV10": [10.4, 11.4, 12.0, 12.5], "rev-vdW-DF2": [12.0, 12.6, 13.1, "at once"], "optB88-vdW": [12.5, "at once", "at once", "at once"], "HSE06-D3(BJ)": [12.2, 12.9, "at once", "at once"], "ωB97M-V": [10.6, 11.5, 12.1, 12.6], "spread": [2.1, null, null, null]}}, "log10_share_of_sites_taken_if_it_did_not_react": {"r²SCAN+rVV10": [-5.2, -6.2, -6.9, -7.4], "rev-vdW-DF2": [-6.7, -7.4, -7.9, -8.3], "optB88-vdW": [-7.2, -7.9, -8.3, -8.6], "HSE06-D3(BJ)": [-7.0, -7.7, -8.1, -8.4], "ωB97M-V": [-5.3, -6.3, -7.0, -7.4], "spread": [2.0, 1.7, 1.4, 1.2]}}, "reactions": [{"equation": "Ru(acac)(CO)₂* + H₂ → RuH(CO)₂* + Hacac", "vibrations": "calculated", "over_its_transition_state_from_the_bound_molecule": {"log10_prefactor_per_second_at_250_C": 12.6, "arrhenius_activation_energy_eV_at_250_C": {"r²SCAN+rVV10": 0.79, "rev-vdW-DF2": 0.74, "optB88-vdW": 0.8, "HSE06-D3(BJ)": 0.77, "ωB97M-V": 0.9}, "log10_rate_constant_per_second": {"r²SCAN+rVV10": [3.2, 5.0, 6.2, 7.1], "rev-vdW-DF2": [3.8, 5.5, 6.7, 7.5], "optB88-vdW": [3.1, 5.0, 6.2, 7.1], "HSE06-D3(BJ)": [3.5, 5.3, 6.4, 7.3], "ωB97M-V": [1.9, 4.0, 5.4, 6.4], "spread": [1.9, 1.5, 1.3, 1.1]}}, "log10_reverse_rate_constant_per_second": {"r²SCAN+rVV10": [1.0, 3.2, 4.7, 5.8], "rev-vdW-DF2": [0.9, 3.1, 4.6, 5.7], "optB88-vdW": [0.9, 3.1, 4.6, 5.7], "HSE06-D3(BJ)": [-1.2, 1.4, 3.2, 4.5], "ωB97M-V": [-0.4, 2.1, 3.8, 5.0], "spread": [2.2, 1.8, 1.5, 1.3]}, "desorption_of_its_by_product": {"log10_prefactor_per_second_at_250_C": 18.0, "arrhenius_activation_energy_eV_at_250_C": {"r²SCAN+rVV10": 1.38, "rev-vdW-DF2": 1.22, "optB88-vdW": 1.45, "HSE06-D3(BJ)": 1.34, "ωB97M-V": 1.43}, "log10_rate_constant_per_second": {"r²SCAN+rVV10": [1.5, 4.7, 6.8, 8.3], "rev-vdW-DF2": [3.5, 6.3, 8.1, 9.5], "optB88-vdW": [0.7, 4.1, 6.3, 7.9], "HSE06-D3(BJ)": [2.0, 5.1, 7.2, 8.6], "ωB97M-V": [0.9, 4.2, 6.4, 8.0], "spread": [2.8, 2.2, 1.8, 1.6]}}, "log10_chance_that_a_colliding_molecule_reacts_before_it_leaves": {"r²SCAN+rVV10": [-7.3, -6.4, -5.8, -5.4], "rev-vdW-DF2": [-8.1, -7.1, -6.4, -5.9], "optB88-vdW": [-9.7, -8.2, -7.3, -6.6], "HSE06-D3(BJ)": [-8.7, -7.6, -6.8, -6.3], "ωB97M-V": [-8.7, -7.5, -6.8, -6.2], "spread": [2.4, 1.8, 1.5, 1.2]}, "log10_rate_per_site_per_second": {"r²SCAN+rVV10": [-2.1, -1.2, -0.6, -0.2], "rev-vdW-DF2": [-2.9, -1.9, -1.3, -0.8], "optB88-vdW": [-4.5, -2.9, -2.1, -1.5], "HSE06-D3(BJ)": [-3.5, -2.4, -1.7, -1.1], "ωB97M-V": [-3.4, -2.3, -1.6, -1.1], "spread": [2.4, 1.7, 1.5, 1.3]}}]}, "notes_on_the_results": {"doubts": ["The fragment is taken as given. By r²SCAN+rVV10 at 250 °C and 10 Pa it forms at 10^-6.6 s⁻¹ for each site."]}, "run_times": ["r²SCAN+rVV10 relaxation, with the learned potential PET-MAD choosing the steps, 8 runs (114 to 129 atoms): 79 to 1,125 s each on 16 vCPUs (AMD EPYC, Intel Xeon).", "r²SCAN+rVV10 single point, with a search for lower electronic states, 10 runs (114 to 129 atoms): 104 to 276 s each on 16 vCPUs (AMD EPYC, Intel Xeon).", "r²SCAN+rVV10 relaxation of a molecule in the DFT code, with the learned potential PET-MAD choosing the steps, 2 runs (2 to 15 atoms): 13 to 34 s each on 8 vCPUs (AMD EPYC, Intel Xeon).", "r²SCAN+rVV10 single point of a molecule in the DFT code, with a search for lower electronic states, 2 runs (2 to 15 atoms): 18 to 41 s each on 8 vCPUs (AMD EPYC).", "search for the step's paths with the learned potential PET-MAD and D3(BJ) (129 atoms): 5,498 s on 16 vCPUs (AMD EPYC).", "first guesses at the step's saddles with the learned potential PET-MAD and D3(BJ) (129 atoms): 366 s on 16 vCPUs (Intel Xeon).", "searches for saddles and their ends with a learned potential, and not DFT, 3 runs (129 atoms): 29 to 326 s each on one shared H100.", "turning groups about their bonds, with no energies: 3 s on 4 vCPUs (AMD EPYC).", "checks of the proposed structures with the learned potential PET-MAD and D3(BJ) (129 atoms): 492 s on 8 vCPUs (AMD EPYC).", "r²SCAN+rVV10 search for saddles and their ends in the DFT code, with the learned potential PET-MAD choosing the steps (129 atoms): 1,067 s on 32 vCPUs (Intel Xeon).", "anneals by molecular dynamics, and relaxations with a learned potential, and not DFT (114 atoms): 51 s on one shared H100.", "rev-vdW-DF2 single point, with a search for lower electronic states, 2 runs (114 to 127 atoms): 82 to 96 s each on 16 vCPUs (Intel Xeon).", "optB88-vdW single point, with a search for lower electronic states, 2 runs (114 to 127 atoms): 105 to 346 s each on 16 vCPUs (Intel Xeon).", "HSE06-D3(BJ) single point, with a search for lower electronic states, 2 runs (114 to 127 atoms): 214 to 656 s each on 16 vCPUs (AMD EPYC, Intel Xeon).", "ωB97M-V single point, with a search for lower electronic states, 2 runs (114 to 127 atoms): 1,304 to 1,540 s each on 16 vCPUs (Intel Xeon).", "rev-vdW-DF2 single point of a molecule in the DFT code, with a search for lower electronic states, 2 runs (2 to 15 atoms): 10 to 22 s each on 8 vCPUs (AMD EPYC).", "optB88-vdW single point of a molecule in the DFT code, with a search for lower electronic states, 2 runs (2 to 15 atoms): 10 to 63 s each on 8 vCPUs (AMD EPYC).", "HSE06-D3(BJ) single point of a molecule in the DFT code, with a search for lower electronic states, 2 runs (2 to 15 atoms): 9 to 91 s each on 8 vCPUs (AMD EPYC).", "ωB97M-V single point of a molecule in the DFT code, with a search for lower electronic states, 2 runs (2 to 15 atoms): 25 to 164 s each on 8 vCPUs (AMD EPYC).", "rev-vdW-DF2 single points on 4 structures in the DFT code, with a search for lower electronic states (129 atoms): 880 s on 16 vCPUs (Intel Xeon).", "optB88-vdW single points on 4 structures in the DFT code, with a search for lower electronic states (129 atoms): 172 s on 16 vCPUs (AMD EPYC).", "HSE06-D3(BJ) single points on 4 structures in the DFT code, with a search for lower electronic states (129 atoms): 943 s on 16 vCPUs (AMD EPYC).", "a run of the DFT code that needed more memory (129 atoms): 4,497 s on 16 vCPUs (AMD EPYC).", "ωB97M-V single points on 4 structures in the DFT code, with a search for lower electronic states (129 atoms): 3,560 s on 32 vCPUs (Intel Xeon).", "r²SCAN+rVV10 force constants by finite differences in the DFT code, 7 runs (114 to 129 atoms): 92 to 885 s each on 16 vCPUs (AMD EPYC, Intel Xeon).", "r²SCAN+rVV10 force constants by finite differences in the DFT code, 2 runs (2 to 15 atoms): 25 to 642 s each on 8 vCPUs (AMD EPYC)."]}